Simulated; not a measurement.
{"formula": "AlTe", "space_group": "P6_3/mmc", "property": "orbital make-up of the electronic states", "method": {"name": "r²SCAN+rVV10, with Löwdin's projections of the states", "program": "our DFT code", "known_error": "In our tests on 61 crystals, our DFT code and VASP agreed within 0.05 eV on a centre and 1 point on a share nine times in ten, but another choice of orbitals often changes a share by 10 to 60% of itself, and typically moves a centre by 0.1 eV, or by 0.3 for an early metal's d and 0.7 for a metal's p."}, "notes": ["Our DFT code projects the states on free atoms' orbitals, made orthogonal by Löwdin's method, and our own script averages over energy, so counts and shares are approximate.", "A shell's centre is the mean energy of the middle 80% of its filled states, over all its element's atoms, and its marks are the means around their 10% and 90% points. Its count includes its share of the bonds, so a formally empty shell has one too.", "Energies are from the valence-band top, and states are counted down to −17 eV. A shell may have gaps between its marks, so its centre is a mean and needn't be a level. Weight in a distant band can pull a mark far out, and the centre too.", "The shares of the highest filled and the lowest empty state are means over any states that are degenerate with them. Those within 0.3 eV can differ, since a flatter band nearby can outweigh that state.", "The rest of the states lies in shells that aren't named, such as most elements' outer s, or in no orbital, as between the atoms.", "These states are calculated without spin–orbit coupling, which would split Te 5p.", "The remaining notes are on the crystal's structure and ground state.", "Without spin–orbit coupling, a narrow gap in r²SCAN+rVV10 of a compound of Sb, Te, Hg or Tl can be too wide as well as too narrow."], "values": {"filled_shells": {"Al 3p": {"electrons_per_atom": 1.9, "centre_eV": null, "lower_mark_eV": null, "upper_mark_eV": -1.4}, "Te 5s": {"electrons_per_atom": 1.7, "centre_eV": -11.54, "lower_mark_eV": -12.3, "upper_mark_eV": -7.2}, "Te 5p": {"electrons_per_atom": 4.3, "centre_eV": -3.05, "lower_mark_eV": -5.7, "upper_mark_eV": -1.5}}, "shares_within_0.3_eV_of_the_valence_band_top_percent": {"Te 5p": 66, "Al 3p": 23, "Te 5s": 1, "the rest": 9}, "shares_within_0.3_eV_of_the_conduction_band_bottom_percent": {"Al 3p": 52, "Te 5p": 27, "Te 5s": 6, "the rest": 14}, "shares_of_the_highest_filled_state_percent": {"Te 5p": 70, "Al 3p": 21, "Te 5s": 1, "the rest": 9}, "shares_of_the_lowest_empty_state_percent": {"Al 3p": 56, "Te 5p": 34, "the rest": 10}}, "structure": {"cell": {"a": 4.08, "c": 17.404}, "sites": [["Al", "4f", "1/3", "2/3", 0.1764], ["Te", "4f", "1/3", "2/3", 0.6035]], "relaxed_in": "r²SCAN+rVV10", "starting_structure": "a calculated one, made by putting other elements into a structure from the Materials Project or the Crystallography Open Database and relaxing it with the learned potential PET-OMat"}, "ground_state": {"method": "r²SCAN+rVV10", "program": "our DFT code", "energy_above_hull_meV_per_atom": 2, "magnetic_order": "none"}, "notes_on_the_results": {"notes": ["Part of Al 3p lies far down, among the s bands, which pull its lower mark down to −11.7 eV, and can pull its centre too, which comes out at −4.16 eV, so neither is given as a value."]}, "run_times": {"this_property": ["Our DFT code, r²SCAN+rVV10 single point with density of states (8 atoms, 147 k-points, 1,024-point k-mesh for the density of states): 11 s on 16 vCPUs (AMD EPYC)."]}}